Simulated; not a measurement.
{"formula": "Cu2ZnSnS4", "space_group": "I-4", "property": "point defect", "of": {"defect": "Al on Sn's site"}, "method": {"name": "r²SCAN supercell at one k-point, searched from several starting structures in PBEsol, corrected for its size, and set against HSE06's band edges", "program": "VASP 6.6.1, with our DFT code for the band edges and the permittivity, and pydefect 0.10.1 for the correction", "known_error": "Twenty-four acceptors' levels were 0.26 eV from measured ones on average, and mostly too deep; formation energies were 0.5 eV off for Schottky and Frenkel pairs, nearly all in halides, and a like calculation of neutral oxygen vacancies was 0.8 eV off."}, "notes": ["Only the nearest neighbours are listed, so longer bonds may be left out.", "The remaining notes are on the crystal's structure and ground state.", "r²SCAN puts Cu's and Ag's filled d levels too high, so such a compound's gap is typically 0.6 to 1.1 eV too narrow, and can close."], "caution": "Some of these results are doubtful; see the notes after them.", "values": {"host_band_gap_eV": 1.31, "stable_charges": [0, -1], "transition_levels": [{"charges": "0/-1", "above_valence_band_eV": 0.06, "below_conduction_band_eV": 1.25, "kind": "shallow acceptor"}], "formation_energy_with_fermi_level_at_valence_band_top_eV": {"0": 0.9, "-1": 0.96}, "formation_energy_with_fermi_level_in_mid_gap_eV": 0.31, "growth_for_these_energies": {"favours_the_defect": "most", "chemical_potentials_from_elements_at_0_K_eV": {"Al": -2.21, "Sn": -0.14}, "in_equilibrium_with": ["solid ZnS from the Materials Project", "solid Cu₃SnS₄ from Alexandria", "solid CuAlS₂ from the Materials Project"]}}, "structure": {"cell": {"a": 5.414, "c": 10.823}, "sites": [["Cu", "2a", 0, 0, 0], ["Cu", "2c", 0, 0.5, 0.25], ["Zn", "2b", 0, 0, 0.5], ["Sn", "2d", 0, 0.5, 0.75], ["S", "8g", 0.2422, 0.2642, 0.3791]], "relaxed_in": "r²SCAN", "starting_structure": "a measured one from the Crystallography Open Database"}, "ground_state": {"method": "r²SCAN", "program": "our DFT code", "energy_above_hull_meV_per_atom": 2, "magnetic_order": "none"}, "notes_on_the_results": {"notes": ["Charges from +1 to −1 were calculated, in a supercell of 48 atoms whose images lie 10.1 Å apart. There, at one mean-value k-point, away from Γ, VASP relaxed six defect structures with PBEsol, and then, with r²SCAN, the best at each charge that the defect held. A relaxation stops, often at its first step in the second functional, once it is predicted to gain under 4 meV more in the first or 8 meV in the second, and that gain is counted. One that runs out of steps may have up to 50 meV left. The size correction (after Kumagai and Oba) uses a static permittivity of 10.8 to 11.3 by axis, from our DFT code's perturbation theory with r²SCAN. That functional gives this crystal a direct gap of only 0.48 eV, so the permittivity is a rough one, from a coarse k-mesh that avoids the points of high symmetry.", "Aligned by the mean electrostatic potential, HSE06's valence-band top lies 0.68 eV below r²SCAN's, and its conduction-band bottom 0.13 eV above r²SCAN's, whose gap is 0.49 eV with the supercell's settings. These values leave out spin–orbit coupling, which hardly changes the ground state's gap. Unless it is said below, a deep level stays put while those edges move, so its depth changes by that edge's shift.", "The level (0/−1) is shallow: no deeper state of its hole was found by a search that began in PBEsol, and a hydrogen-like model with a calculated band mass of 0.5 free-electron masses binds it by roughly 0.057 eV.", "At a charge of −1, it has 4 S at 2.27 Å, where Sn had 4 S at 2.44 Å.", "These energies put the crystal 2 meV per atom above its competing phases of other formulas, which is within the functional's error, so it is taken as level with them, which narrows the chemical potentials' range or fixes them.", "With the Fermi level less than 0.35 eV below the conduction-band bottom its energy is below zero, so it would form until it had pushed the Fermi level back."]}, "run_times": {"this_property": ["Our DFT code, HSE06 single point with band energies (8 atoms, 5×5×5 k-mesh, bands at 1 k-point): 61 s on 16 vCPUs (AMD EPYC).", "Our DFT code, r²SCAN single point with band energies (8 atoms, 128 k-points, bands at 4 k-points): 10 s on 4 vCPUs (AMD EPYC).", "Our DFT code, r²SCAN DFPT permittivity and Born charges with their ground state (8 atoms, 4×4×4 k-mesh): 4.4 min on 4 vCPUs (AMD EPYC).", "Our DFT code, r²SCAN DFPT Γ-point phonons with their ground state (8 atoms, 4×4×4 k-mesh): 4.3 min on 16 vCPUs (AMD EPYC).", "pydefect, finite-size charge corrections, 5 runs: 2 to 4 s each on 4 vCPUs (Intel Xeon), summing to 16 s.", "Its runs, timed or not, include those on the perfect crystal, and any on an element, but not those behind its hull of competing phases."]}}